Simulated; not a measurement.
{"series": "Capture at the levels of N_O–v_In in crystalline InGaZnO₄, with Ga and Zn ordered in rows", "what_changes": "the charge", "about": "These values are gathered from the members' own records, and the series may have further members that aren't given here. A pair of members is compared in the methods that have both. The methods disagree on it if two put it in opposite orders, each by more than any stated margin, and it's otherwise too close to tell if one is within that margin. Signs are counted likewise. A percentage is null where the mean size is within the margin. Agreement between methods doesn't show that they're right.", "quantities": [{"quantity": "the level above the valence band, in eV", "methods_and_checks": ["DFT, in supercells of 120 to 224 sites, with the screened hybrid HSE06, r²SCAN with 1/ε∞ of exact exchange (DD-r²SCAN), the middle-range hybrid HISS and plain r²SCAN. Each has its own band edges and its own curves, along the line between the two charges' minima. A small v is a vacancy. HSE06's levels passed their lab check, missing 55 measured ones, mostly in Si, Ge and GaN, by 0.13 eV on average (10% of the gap), while HISS's and r²SCAN's failed it. HSE06's differences within a host missed by 0.14 eV, nearly their own mean size, its only three in oxides were about 0.4 eV too shallow, and no gate oxide or silicon nitride was checked."], "members": [{"member": "(+2/+1)", "note": "Its own record has further notes. In N_O–v_In(+2), N has left its site. In N_O–v_In(+1), N has left its site.", "HSE06": 2.23, "DD-r²SCAN": 2.62, "HISS": 2.7, "r²SCAN": 1.18}, {"member": "(-2/-3)", "note": "-2 is never the stable charge. Its own record has further notes.", "HSE06": 2.02, "DD-r²SCAN": 2.62, "HISS": 2.55, "r²SCAN": 1.27}], "agreement": {"margin": 0.03, "all methods": {"on_each_member's_sign": {"disagree": 0}, "on_each_pair's_order": {"agree": 0}}, "DD-r²SCAN against HSE06": {"on_each_member's_sign": {"disagree": 0}, "on_each_pair's_order": {"agree": 0, "disagree": 0}, "mean_difference": 0.495, "mean_absolute_difference_as_percent_of_the_mean_size": 23.3, "mean_absolute_difference_in_changes_between_members_as_percent_of_their_mean_size": 100.0}, "HISS against HSE06": {"on_each_member's_sign": {"disagree": 0}, "on_each_pair's_order": {"disagree": 0}, "mean_difference": 0.5, "mean_absolute_difference_as_percent_of_the_mean_size": 23.5, "mean_absolute_difference_in_changes_between_members_as_percent_of_their_mean_size": 28.6}, "r²SCAN against HSE06": {"on_each_member's_sign": {"disagree": 0}, "on_each_pair's_order": {"agree": 0}, "mean_difference": -0.9, "mean_absolute_difference_as_percent_of_the_mean_size": 42.4, "mean_absolute_difference_in_changes_between_members_as_percent_of_their_mean_size": 142.9}}}, {"quantity": "the mean of the two charges' relaxation energies, in eV", "methods_and_checks": ["DFT, in supercells of 120 to 224 sites, with the screened hybrid HSE06, r²SCAN with 1/ε∞ of exact exchange (DD-r²SCAN), the middle-range hybrid HISS and plain r²SCAN. Each has its own band edges and its own curves, along the line between the two charges' minima. A small v is a vacancy. These missed their lab check: 20 in HSE06, mostly in GaN, were too large by 0.17 eV on average (53% of their mean), as an offset and not a factor, though changes within a host were good to 28%."], "members": [{"member": "(+2/+1)", "note": "Its own record has further notes. In N_O–v_In(+2), N has left its site. In N_O–v_In(+1), N has left its site. HSE06's and r²SCAN's rest on an extended curve.", "HSE06": 1.59, "DD-r²SCAN": 1.69, "HISS": 1.77, "r²SCAN": 1.36}, {"member": "(-2/-3)", "note": "-2 is never the stable charge. Its own record has further notes.", "HSE06": 0.95, "DD-r²SCAN": 1.08, "HISS": 1.21, "r²SCAN": 0.66}], "agreement": {"margin": 0.03, "all methods": {"on_each_member's_sign": {"disagree": 0}, "on_each_pair's_order": {"disagree": 0}}, "DD-r²SCAN against HSE06": {"on_each_member's_sign": {"disagree": 0}, "on_each_pair's_order": {"disagree": 0}, "mean_difference": 0.115, "mean_absolute_difference_as_percent_of_the_mean_size": 9.1, "mean_absolute_difference_in_changes_between_members_as_percent_of_their_mean_size": 4.7}, "HISS against HSE06": {"on_each_member's_sign": {"disagree": 0}, "on_each_pair's_order": {"disagree": 0}, "mean_difference": 0.22, "mean_absolute_difference_as_percent_of_the_mean_size": 17.3, "mean_absolute_difference_in_changes_between_members_as_percent_of_their_mean_size": 12.5}, "r²SCAN against HSE06": {"on_each_member's_sign": {"disagree": 0}, "on_each_pair's_order": {"disagree": 0}, "mean_difference": -0.26, "mean_absolute_difference_as_percent_of_the_mean_size": 20.5, "mean_absolute_difference_in_changes_between_members_as_percent_of_their_mean_size": 9.4}}}, {"quantity": "the classical barrier to capturing an electron, in eV, where the level is in the gap and the curves give one under 2.5", "methods_and_checks": ["DFT, in supercells of 120 to 224 sites, with the screened hybrid HSE06, r²SCAN with 1/ε∞ of exact exchange (DD-r²SCAN), the middle-range hybrid HISS and plain r²SCAN. Each has its own band edges and its own curves, along the line between the two charges' minima. A small v is a vacancy. These missed their lab check: half of 16 in HSE06 were 0.12 to 2.3 eV where the measured activation energy is under 0.09, so a high one doesn't show that the real capture is slow."], "members": [{"member": "(+2/+1)", "note": "Its own record has further notes. In N_O–v_In(+2), N has left its site. In N_O–v_In(+1), N has left its site. r²SCAN's rests on an extended curve.", "DD-r²SCAN": 0.01, "HISS": 0.02}, {"member": "(-2/-3)", "note": "-2 is never the stable charge. Its own record has further notes.", "HSE06": 0.0, "DD-r²SCAN": 0.01, "HISS": 0.0, "r²SCAN": 0.01}]}, {"quantity": "the classical barrier to capturing a hole, in eV, where the level is in the gap and the curves give one under 2.5", "methods_and_checks": ["DFT, in supercells of 120 to 224 sites, with the screened hybrid HSE06, r²SCAN with 1/ε∞ of exact exchange (DD-r²SCAN), the middle-range hybrid HISS and plain r²SCAN. Each has its own band edges and its own curves, along the line between the two charges' minima. A small v is a vacancy. These missed their lab check: half of 16 in HSE06 were 0.12 to 2.3 eV where the measured activation energy is under 0.09, so a high one doesn't show that the real capture is slow."], "members": [{"member": "(+2/+1)", "note": "Its own record has further notes. In N_O–v_In(+2), N has left its site. In N_O–v_In(+1), N has left its site.", "HSE06": 0.07, "r²SCAN": 0.01}, {"member": "(-2/-3)", "note": "-2 is never the stable charge. Its own record has further notes. HSE06's, DD-r²SCAN's, HISS's and r²SCAN's rest on an extended curve."}]}]}